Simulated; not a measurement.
{"material": "amorphous Zn₀.₆Al₀.₄O₁.₂ on GaN", "family": "amorphous insulators on GaN and silicon carbide", "design": {"channel": "GaN", "host": "Zn", "guest": "Al", "share": 0.4, "nitrogen": 0}, "what": "one periodic stack of amorphous Zn₀.₆Al₀.₄O₁.₂ and GaN(0001), with two interfaces", "formula": "Al26Ga120Zn39H18N120O87", "method": "Quenched from the melt with the learned potential PET-MAD, and partly relaxed in r²SCAN with the channel's inner planes held. The barriers use this stack's line-up, HSE06 edges for the channel, and dielectric-dependent PBE0 edges for the vibrating glass. The channel is two mirrored halves, whose backs are capped with hydrogen and face each other across a gap.", "check_against_measurements": {"summary": "Barriers for holes were compared with 18 photoemission values from three groups, mostly of simple oxides on GaN. A change of insulator within one group's values was 0.63 eV off, against 1.03 eV for predicting no change, but among the metal oxides alone it was hardly better than predicting no change. Barriers for electrons failed the same check (1.6 eV off, no better than no change), and oxynitrides, the interface's own dipole and the other properties are unchecked.", "properties": {"barrier for holes": {"bar": "missed, with an error in a change of 0.63 eV, where 0.5 was allowed and predicting no change gives 1.03", "least_change_taken_as_resolved": "0.65 eV"}}, "failed": {"barrier for electrons": "an error in a change of 1.63 eV, against a bar of 0.50 and 1.60 for predicting no change"}}, "known_limit": "Against 12 measured cases on GaN and SiC, ten of this method's conduction edges were within about 0.8 eV, as often high as low. MgO's was about 3 eV too low, and that of an oxide of Al and Ti 1.5 eV too high. So a change in the barrier for electrons between insulators was no better than predicting none.", "caveats": ["By our own rule, a cell is partly crystallised if its cations' strongest Bragg peak is over half a perfect crystal's. Glassy ones have 0.15 to 0.4 of it, and some lie between.", "The hybrid's gaps of these glasses can miss those of real films by about 2 eV either way. Silica's is 9.9 eV against a measured 8.9 (Afanas'ev and Stesmans, 2000), and MgO's barriers on GaN are 2.3 eV for holes and 0.1 for electrons, against a measured 1.2 and 2.8 (Supardan and colleagues, 2019)."], "against_photoemission": "This very pair wasn't compared. In the check's ZnO on GaN, the barrier for holes is 0.71 eV below one group's measured value. This design may miss by another amount.", "quench_ps": 13.8, "partly_crystallised": false, "strongest_bragg_peak_of_the_cations": 0.164, "barriers_ev": {"electrons": 0.157, "holes": 1.423}, "r2scan_gap_at_one_k_point_ev": 2.075, "largest_force_left_ev_angstrom": 0.044, "structure_from_learned_potential": {"lattice_angstrom": [[9.567, 5.524, 0.0], [-9.567, 5.524, 0.0], [0.0, 0.0, 49.298]], "sites_fractional": [["Ga", 0.003, 0.502, 0.5717], ["Ga", 0.1683, 0.8337, 0.5694], ["Ga", 0.9975, 0.9972, 0.5684], ["Ga", 0.1676, 0.3308, 0.5676], ["Ga", 0.3356, 0.665, 0.5688], ["Ga", 0.3315, 0.1638, 0.5697], ["Ga", 0.5006, 0.4989, 0.5682], ["Ga", 0.6686, 0.8336, 0.5685], ["Ga", 0.4976, 0.9967, 0.5683], ["Ga", 0.6676, 0.3297, 0.5672], ["Ga", 0.8322, 0.6631, 0.5696], ["Ga", 0.8317, 0.163, 0.5673], ["N", 0.1689, 0.667, 0.5567], ["N", 0.3334, 0.0002, 0.556], ["N", 0.165, 0.1634, 0.5558], ["N", 0.3345, 0.4984, 0.5552], ["N", 0.5002, 0.8318, 0.5562], ["N", 0.4996, 0.3314, 0.5561], ["N", 0.6668, 0.6653, 0.5562], ["N", 0.8326, 0.9982, 0.5547], ["N", 0.6644, 0.1616, 0.5551], ["N", 0.8368, 0.4984, 0.5565], ["N", 0.9996, 0.83, 0.5565], ["N", 0.9998, 0.3331, 0.557], ["Ga", 0.1666, 0.6666, 0.517], ["Ga", 0.3331, 0.0002, 0.5165], ["Ga", 0.1665, 0.166, 0.5163], ["Ga", 0.3338, 0.5002, 0.516], ["Ga", 0.5, 0.8331, 0.5164], ["Ga", 0.4995, 0.3328, 0.5165], ["Ga", 0.667, 0.6665, 0.5165], ["Ga", 0.8333, 0.9996, 0.5158], ["Ga", 0.6662, 0.1657, 0.5159], ["Ga", 0.8348, 0.5003, 0.5168], ["Ga", 0.0, 0.8327, 0.5168], ["Ga", 0.0, 0.3341, 0.5168], ["N", 0.0, 0.5, 0.5035], ["N", 0.1667, 0.8333, 0.5035], ["N", 0.0, 0.0, 0.5035], ["N", 0.1667, 0.3333, 0.5035], ["N", 0.3333, 0.6667, 0.5035], ["N", 0.3333, 0.1667, 0.5035], ["N", 0.5, 0.5, 0.5035], ["N", 0.6667, 0.8333, 0.5035], ["N", 0.5, 0.0, 0.5035], ["N", 0.6667, 0.3333, 0.5035], ["N", 0.8333, 0.6667, 0.5035], ["N", 0.8333, 0.1667, 0.5035], ["Ga", 0.0, 0.5, 0.4638], ["Ga", 0.1667, 0.8333, 0.4638], ["Ga", 0.0, 0.0, 0.4638], ["Ga", 0.1667, 0.3333, 0.4638], ["Ga", 0.3333, 0.6667, 0.4638], ["Ga", 0.3333, 0.1667, 0.4638], ["Ga", 0.5, 0.5, 0.4638], ["Ga", 0.6667, 0.8333, 0.4638], ["Ga", 0.5, 0.0, 0.4638], ["Ga", 0.6667, 0.3333, 0.4638], ["Ga", 0.8333, 0.6667, 0.4638], ["Ga", 0.8333, 0.1667, 0.4638], ["N", 0.1667, 0.6667, 0.4508], ["N", 0.3333, 1.0, 0.4508], ["N", 0.1667, 0.1667, 0.4508], ["N", 0.3333, 0.5, 0.4508], ["N", 0.5, 0.8333, 0.4508], ["N", 0.5, 0.3333, 0.4508], ["N", 0.6667, 0.6667, 0.4508], ["N", 0.8333, 1.0, 0.4508], ["N", 0.6667, 0.1667, 0.4508], ["N", 0.8333, 0.5, 0.4508], ["N", 0.0, 0.8333, 0.4508], ["N", 1.0, 0.3333, 0.4508], ["Ga", 0.1667, 0.6667, 0.4111], ["Ga", 0.3333, 1.0, 0.4111], ["Ga", 0.1667, 0.1667, 0.4111], ["Ga", 0.3333, 0.5, 0.4111], ["Ga", 0.5, 0.8333, 0.4111], ["Ga", 0.5, 0.3333, 0.4111], ["Ga", 0.6667, 0.6667, 0.4111], ["Ga", 0.8333, 1.0, 0.4111], ["Ga", 0.6667, 0.1667, 0.4111], ["Ga", 0.8333, 0.5, 0.4111], ["Ga", 0.0, 0.8333, 0.4111], ["Ga", 1.0, 0.3333, 0.4111], ["N", 0.0, 0.5, 0.3981], ["N", 0.1667, 0.8333, 0.3981], ["N", 0.0, 0.0, 0.3981], ["N", 0.1667, 0.3333, 0.3981], ["N", 0.3333, 0.6667, 0.3981], ["N", 0.3333, 0.1667, 0.3981], ["N", 0.5, 0.5, 0.3981], ["N", 0.6667, 0.8333, 0.3981], ["N", 0.5, 0.0, 0.3981], ["N", 0.6667, 0.3333, 0.3981], ["N", 0.8333, 0.6667, 0.3981], ["N", 0.8333, 0.1667, 0.3981], ["Ga", 0.0, 0.5, 0.3584], ["Ga", 0.1667, 0.8333, 0.3584], ["Ga", 0.0, 0.0, 0.3584], ["Ga", 0.1667, 0.3333, 0.3584], ["Ga", 0.3333, 0.6667, 0.3584], ["Ga", 0.3333, 0.1667, 0.3584], ["Ga", 0.5, 0.5, 0.3584], ["Ga", 0.6667, 0.8333, 0.3584], ["Ga", 0.5, 0.0, 0.3584], ["Ga", 0.6667, 0.3333, 0.3584], ["Ga", 0.8333, 0.6667, 0.3584], ["Ga", 0.8333, 0.1667, 0.3584], ["N", 0.1667, 0.6667, 0.3454], ["N", 0.3333, 1.0, 0.3454], ["N", 0.1667, 0.1667, 0.3454], ["N", 0.3333, 0.5, 0.3454], ["N", 0.5, 0.8333, 0.3454], ["N", 0.5, 0.3333, 0.3454], ["N", 0.6667, 0.6667, 0.3454], ["N", 0.8333, 1.0, 0.3454], ["N", 0.6667, 0.1667, 0.3454], ["N", 0.8333, 0.5, 0.3454], ["N", 0.0, 0.8333, 0.3454], ["N", 1.0, 0.3333, 0.3454], ["H", 0.3333, 1.0, 0.3247], ["H", 0.1667, 0.1667, 0.3247], ["H", 0.3333, 0.5, 0.3247], ["H", 0.5, 0.8333, 0.3247], ["H", 0.6667, 0.6667, 0.3247], ["H", 0.6667, 0.1667, 0.3247], ["H", 0.8333, 0.5, 0.3247], ["H", 0.0, 0.8333, 0.3247], ["H", 1.0, 0.3333, 0.3247], ["Ga", 0.9894, 0.4896, 0.9983], ["Ga", 0.1664, 0.8254, 0.0005], ["Ga", 0.9998, 0.9941, 0.9989], ["Ga", 0.1624, 0.3274, 0.9995], ["Ga", 0.3295, 0.6643, 0.9981], ["Ga", 0.3327, 0.162, 0.0011], ["Ga", 0.4969, 0.4985, 0.0006], ["Ga", 0.6627, 0.8322, 0.0002], ["Ga", 0.5011, 0.9993, 0.0025], ["Ga", 0.6641, 0.3347, 0.0003], ["Ga", 0.8265, 0.6637, 0.9978], ["Ga", 0.8338, 0.1615, 0.0002], ["N", 0.1596, 0.6548, 0.0122], ["N", 0.3317, 0.996, 0.0141], ["N", 0.1638, 0.1619, 0.0126], ["N", 0.3275, 0.4967, 0.0119], ["N", 0.4951, 0.8283, 0.0136], ["N", 0.4967, 0.3313, 0.0136], ["N", 0.663, 0.6657, 0.0131], ["N", 0.8341, 0.9943, 0.0131], ["N", 0.6699, 0.1689, 0.0129], ["N", 0.8311, 0.5011, 0.0126], ["N", 0.9978, 0.8279, 0.0115], ["N", 0.9984, 0.3288, 0.0128], ["Ga", 0.1659, 0.6644, 0.052], ["Ga", 0.3329, 0.9995, 0.0531], ["Ga", 0.166, 0.166, 0.0524], ["Ga", 0.3324, 0.5, 0.052], ["Ga", 0.4992, 0.8318, 0.0528], ["Ga", 0.4998, 0.3333, 0.0529], ["Ga", 0.6668, 0.6668, 0.0524], ["Ga", 0.8337, 0.999, 0.0525], ["Ga", 0.6678, 0.1676, 0.0527], ["Ga", 0.8338, 0.501, 0.0521], ["Ga", 0.9993, 0.8324, 0.0519], ["Ga", 0.0001, 0.3333, 0.0523], ["N", 0.0, 0.5, 0.0657], ["N", 0.1667, 0.8333, 0.0657], ["N", 0.0, 0.0, 0.0657], ["N", 0.1667, 0.3333, 0.0657], ["N", 0.3333, 0.6667, 0.0657], ["N", 0.3333, 0.1667, 0.0657], ["N", 0.5, 0.5, 0.0657], ["N", 0.6667, 0.8333, 0.0657], ["N", 0.5, 0.0, 0.0657], ["N", 0.6667, 0.3333, 0.0657], ["N", 0.8333, 0.6667, 0.0657], ["N", 0.8333, 0.1667, 0.0657], ["Ga", 0.0, 0.5, 0.1054], ["Ga", 0.1667, 0.8333, 0.1054], ["Ga", 0.0, 0.0, 0.1054], ["Ga", 0.1667, 0.3333, 0.1054], ["Ga", 0.3333, 0.6667, 0.1054], ["Ga", 0.3333, 0.1667, 0.1054], ["Ga", 0.5, 0.5, 0.1054], ["Ga", 0.6667, 0.8333, 0.1054], ["Ga", 0.5, 0.0, 0.1054], ["Ga", 0.6667, 0.3333, 0.1054], ["Ga", 0.8333, 0.6667, 0.1054], ["Ga", 0.8333, 0.1667, 0.1054], ["N", 0.1667, 0.6667, 0.1184], ["N", 0.3333, 1.0, 0.1184], ["N", 0.1667, 0.1667, 0.1184], ["N", 0.3333, 0.5, 0.1184], ["N", 0.5, 0.8333, 0.1184], ["N", 0.5, 0.3333, 0.1184], ["N", 0.6667, 0.6667, 0.1184], ["N", 0.8333, 1.0, 0.1184], ["N", 0.6667, 0.1667, 0.1184], ["N", 0.8333, 0.5, 0.1184], ["N", 0.0, 0.8333, 0.1184], ["N", 1.0, 0.3333, 0.1184], ["Ga", 0.1667, 0.6667, 0.158], ["Ga", 0.3333, 1.0, 0.158], ["Ga", 0.1667, 0.1667, 0.158], ["Ga", 0.3333, 0.5, 0.158], ["Ga", 0.5, 0.8333, 0.158], ["Ga", 0.5, 0.3333, 0.158], ["Ga", 0.6667, 0.6667, 0.158], ["Ga", 0.8333, 1.0, 0.158], ["Ga", 0.6667, 0.1667, 0.158], ["Ga", 0.8333, 0.5, 0.158], ["Ga", 0.0, 0.8333, 0.158], ["Ga", 1.0, 0.3333, 0.158], ["N", 0.0, 0.5, 0.171], ["N", 0.1667, 0.8333, 0.171], ["N", 0.0, 0.0, 0.171], ["N", 0.1667, 0.3333, 0.171], ["N", 0.3333, 0.6667, 0.171], ["N", 0.3333, 0.1667, 0.171], ["N", 0.5, 0.5, 0.171], ["N", 0.6667, 0.8333, 0.171], ["N", 0.5, 0.0, 0.171], ["N", 0.6667, 0.3333, 0.171], ["N", 0.8333, 0.6667, 0.171], ["N", 0.8333, 0.1667, 0.171], ["Ga", 0.0, 0.5, 0.2107], ["Ga", 0.1667, 0.8333, 0.2107], ["Ga", 0.0, 0.0, 0.2107], ["Ga", 0.1667, 0.3333, 0.2107], ["Ga", 0.3333, 0.6667, 0.2107], ["Ga", 0.3333, 0.1667, 0.2107], ["Ga", 0.5, 0.5, 0.2107], ["Ga", 0.6667, 0.8333, 0.2107], ["Ga", 0.5, 0.0, 0.2107], ["Ga", 0.6667, 0.3333, 0.2107], ["Ga", 0.8333, 0.6667, 0.2107], ["Ga", 0.8333, 0.1667, 0.2107], ["N", 0.1667, 0.6667, 0.2237], ["N", 0.3333, 1.0, 0.2237], ["N", 0.1667, 0.1667, 0.2237], ["N", 0.3333, 0.5, 0.2237], ["N", 0.5, 0.8333, 0.2237], ["N", 0.5, 0.3333, 0.2237], ["N", 0.6667, 0.6667, 0.2237], ["N", 0.8333, 1.0, 0.2237], ["N", 0.6667, 0.1667, 0.2237], ["N", 0.8333, 0.5, 0.2237], ["N", 0.0, 0.8333, 0.2237], ["N", 1.0, 0.3333, 0.2237], ["H", 0.3333, 1.0, 0.2444], ["H", 0.1667, 0.1667, 0.2444], ["H", 0.3333, 0.5, 0.2444], ["H", 0.5, 0.8333, 0.2444], ["H", 0.6667, 0.6667, 0.2444], ["H", 0.6667, 0.1667, 0.2444], ["H", 0.8333, 0.5, 0.2444], ["H", 0.0, 0.8333, 0.2444], ["H", 1.0, 0.3333, 0.2444], ["Zn", 0.0655, 0.3947, 0.938], ["Al", 0.7935, 0.3615, 0.9394], ["O", 0.7959, 0.1278, 0.6046], ["O", 0.0572, 0.9321, 0.6529], ["O", 0.7893, 0.658, 0.961], ["O", 0.1, 0.0655, 0.7946], ["O", 0.5114, 0.9993, 0.6932], ["Al", 0.2013, 0.2303, 0.8102], ["Zn", 0.5228, 0.6834, 0.6236], ["Zn", 0.5364, 0.9037, 0.7236], ["O", 0.9525, 0.7607, 0.83], ["O", 0.2167, 0.0313, 0.8461], ["Zn", 0.7224, 0.0683, 0.6777], ["O", 0.8562, 0.196, 0.8722], ["O", 0.1994, 0.3555, 0.6054], ["Al", 0.5148, 0.3314, 0.831], ["Al", 0.6697, 0.0106, 0.9424], ["O", 0.7094, 0.3354, 0.7], ["O", 0.4886, 0.3449, 0.9233], ["Zn", 0.3667, 0.8378, 0.7897], ["Zn", 0.3485, 0.6301, 0.6758], ["Al", 0.6609, 0.1587, 0.6181], ["O", 0.7571, 0.4809, 0.9198], ["O", 0.6095, 0.5371, 0.6955], ["O", 0.3763, 0.2751, 0.8067], ["Al", 0.9038, 0.1908, 0.7291], ["Al", 0.6363, 0.5021, 0.9428], ["O", 0.972, 0.1138, 0.7494], ["O", 0.3447, 0.6479, 0.6064], ["O", 0.8834, 0.427, 0.7976], ["O", 0.8625, 0.3017, 0.7484], ["Al", 0.2996, 0.5306, 0.7803], ["Al", 0.1902, 0.4988, 0.6191], ["Al", 0.9018, 0.0901, 0.8924], ["O", 0.3055, 0.9575, 0.8031], ["O", 0.9313, 0.625, 0.6633], ["O", 0.3179, 0.7408, 0.7032], ["O", 0.3703, 0.0393, 0.6538], ["Zn", 0.2353, 0.0969, 0.6457], ["O", 0.6861, 0.1711, 0.6521], ["Al", 0.656, 0.7123, 0.6885], ["O", 0.8444, 0.823, 0.6912], ["Zn", 0.8974, 0.4174, 0.7139], ["O", 0.494, 0.0059, 0.6068], ["O", 0.964, 0.9809, 0.6049], ["Al", 0.3608, 0.8564, 0.9477], ["Zn", 0.1729, 0.7133, 0.8641], ["O", 0.3297, 0.9691, 0.9247], ["O", 0.6742, 0.3122, 0.6042], ["O", 0.1803, 0.376, 0.799], ["O", 0.3454, 0.461, 0.6957], ["O", 0.7527, 0.7084, 0.8641], ["O", 0.8476, 0.0175, 0.6546], ["Zn", 0.7356, 0.6931, 0.8257], ["Al", 0.3679, 0.0196, 0.8388], ["O", 0.2068, 0.9237, 0.6997], ["O", 0.9386, 0.8553, 0.749], ["Zn", 0.175, 0.6447, 0.7282], ["Zn", 0.5493, 0.1884, 0.6745], ["O", 0.9926, 0.6234, 0.7212], ["O", 0.8209, 0.4176, 0.8615], ["O", 0.013, 0.994, 0.959], ["Al", 0.9617, 0.9828, 0.6739], ["Zn", 0.0802, 0.6091, 0.6486], ["O", 0.6921, 0.7252, 0.7912], ["O", 0.333, 0.1573, 0.9636], ["O", 0.5051, 0.8732, 0.9222], ["O", 0.5444, 0.7048, 0.662], ["Zn", 0.6024, 0.5252, 0.7796], ["O", 0.1466, 0.3, 0.9606], ["O", 0.9679, 0.44, 0.9103], ["Zn", 0.5816, 0.3194, 0.7283], ["O", 0.9746, 0.9913, 0.8737], ["O", 0.8273, 0.6483, 0.607], ["Zn", 0.875, 0.6628, 0.7461], ["Al", 0.4482, 0.3887, 0.679], ["Al", 0.2389, 0.0932, 0.7103], ["O", 0.3723, 0.6759, 0.8017], ["Zn", 0.7266, 0.3297, 0.7739], ["O", 0.807, 0.9833, 0.9206], ["O", 0.2774, 0.7811, 0.6519], ["O", 0.6914, 0.1812, 0.9297], ["O", 0.945, 0.4339, 0.9621], ["Al", 0.3413, 0.3383, 0.6191], ["Zn", 0.6178, 0.5575, 0.8855], ["O", 0.6571, 0.3551, 0.9631], ["O", 0.3399, 0.6869, 0.9599], ["O", 0.3488, 0.8746, 0.8579], ["O", 0.1801, 0.8566, 0.6067], ["Zn", 0.4614, 0.5561, 0.7267], ["O", 0.321, 0.182, 0.6066], ["Al", 0.3338, 0.8921, 0.6827], ["Zn", 0.1599, 0.4181, 0.837], ["O", 0.4095, 0.2373, 0.7006], ["O", 0.7656, 0.0378, 0.7139], ["O", 0.2266, 0.0899, 0.7462], ["Zn", 0.7487, 0.4916, 0.6767], ["O", 0.5005, 0.8761, 0.7615], ["O", 0.1816, 0.5405, 0.7576], ["O", 0.0303, 0.2171, 0.9143], ["Al", 0.0578, 0.0293, 0.7598], ["Zn", 0.9264, 0.5978, 0.9045], ["Al", 0.4353, 0.256, 0.8923], ["O", 0.5026, 0.3837, 0.8651], ["Zn", 0.8451, 0.5081, 0.8273], ["O", 0.5051, 0.1467, 0.8849], ["Zn", 0.3318, 0.3191, 0.9471], ["O", 0.1035, 0.1144, 0.6934], ["O", 0.4974, 0.491, 0.6071], ["O", 0.0465, 0.5123, 0.6083], ["O", 0.6568, 0.8498, 0.9627], ["O", 0.1784, 0.495, 0.6546], ["O", 0.7114, 0.4941, 0.7528], ["O", 0.2564, 0.1759, 0.8954], ["O", 0.8416, 0.1288, 0.9635], ["O", 0.1049, 0.5121, 0.8599], ["O", 0.9936, 0.3133, 0.7027], ["Al", 0.9362, 0.8121, 0.8647], ["Zn", 0.107, 0.9158, 0.8139], ["Zn", 0.4998, 0.6887, 0.9415], ["Zn", 0.1855, 0.9811, 0.9462], ["O", 0.6219, 0.6371, 0.9202], ["Zn", 0.9839, 0.8135, 0.6222], ["Zn", 0.8077, 0.8969, 0.7303], ["O", 0.1956, 0.8264, 0.9641], ["Zn", 0.6717, 0.223, 0.8646], ["O", 0.4325, 0.5153, 0.7638], ["Zn", 0.5685, 0.7779, 0.7806], ["Zn", 0.5024, 0.1623, 0.9425], ["Al", 0.3337, 0.9169, 0.627], ["Zn", 0.4354, 0.9521, 0.8946], ["Al", 0.8246, 0.9936, 0.6193], ["Zn", 0.01, 0.4116, 0.7747], ["O", 0.573, 0.3825, 0.6543], ["Zn", 0.1507, 0.3263, 0.6839], ["Zn", 0.3678, 0.1322, 0.7771], ["O", 0.4886, 0.498, 0.9632], ["O", 0.6572, 0.4802, 0.8162], ["O", 0.5124, 0.9992, 0.9653], ["Zn", 0.7865, 0.8103, 0.9409], ["O", 0.1572, 0.2436, 0.8442], ["O", 0.3019, 0.3024, 0.6536], ["O", 0.544, 0.2131, 0.7608], ["Al", 0.1561, 0.1184, 0.8672], ["Zn", 0.6748, 0.4745, 0.6218], ["O", 0.6749, 0.8414, 0.6062], ["Al", 0.979, 0.1248, 0.9455], ["O", 0.0342, 0.749, 0.8825], ["Zn", 0.0172, 0.7689, 0.6911], ["Al", 0.945, 0.3818, 0.8766], ["O", 0.603, 0.7558, 0.7196], ["O", 0.5295, 0.1772, 0.8327]]}, "structure_after_r2scan": {"lattice_angstrom": [[9.567, 5.524, 0.0], [-9.567, 5.524, 0.0], [0.0, 0.0, 49.298]], "sites_fractional": [["Ga", 0.0053, 0.505, 0.5719], ["Ga", 0.1705, 0.8371, 0.5698], ["Ga", 0.9997, 0.0006, 0.5687], ["Ga", 0.1694, 0.3337, 0.568], ["Ga", 0.3377, 0.6678, 0.5691], ["Ga", 0.3337, 0.1673, 0.57], ["Ga", 0.5027, 0.5024, 0.5684], ["Ga", 0.6708, 0.8368, 0.5689], ["Ga", 0.4996, 0.0, 0.5687], ["Ga", 0.6693, 0.3332, 0.5675], ["Ga", 0.8348, 0.6667, 0.5701], ["Ga", 0.8333, 0.166, 0.5675], ["N", 0.1709, 0.6701, 0.5569], ["N", 0.3355, 0.0035, 0.5562], ["N", 0.1671, 0.1666, 0.5561], ["N", 0.3361, 0.5012, 0.5553], ["N", 0.5023, 0.8349, 0.5565], ["N", 0.5015, 0.3346, 0.5562], ["N", 0.6691, 0.6686, 0.5564], ["N", 0.8346, 0.0012, 0.5549], ["N", 0.6662, 0.1648, 0.5553], ["N", 0.8389, 0.5018, 0.5568], ["N", 0.0018, 0.8335, 0.5568], ["N", 0.0017, 0.3358, 0.5572], ["Ga", 0.167, 0.6671, 0.5171], ["Ga", 0.3334, 0.0006, 0.5166], ["Ga", 0.1667, 0.1664, 0.5165], ["Ga", 0.3339, 0.5005, 0.5161], ["Ga", 0.5002, 0.8335, 0.5166], ["Ga", 0.4997, 0.3332, 0.5166], ["Ga", 0.6673, 0.667, 0.5166], ["Ga", 0.8335, 1.0, 0.516], ["Ga", 0.6662, 0.166, 0.516], ["Ga", 0.8351, 0.5009, 0.517], ["Ga", 0.0002, 0.8331, 0.5169], ["Ga", 0.0003, 0.3344, 0.5169], ["N", 0.0, 0.5, 0.5035], ["N", 0.1667, 0.8333, 0.5035], ["N", 0.0, 0.0, 0.5035], ["N", 0.1667, 0.3333, 0.5035], ["N", 0.3333, 0.6667, 0.5035], ["N", 0.3333, 0.1667, 0.5035], ["N", 0.5, 0.5, 0.5035], ["N", 0.6667, 0.8333, 0.5035], ["N", 0.5, 0.0, 0.5035], ["N", 0.6667, 0.3333, 0.5035], ["N", 0.8333, 0.6667, 0.5035], ["N", 0.8333, 0.1667, 0.5035], ["Ga", 0.0, 0.5, 0.4638], ["Ga", 0.1667, 0.8333, 0.4638], ["Ga", 0.0, 0.0, 0.4638], ["Ga", 0.1667, 0.3333, 0.4638], ["Ga", 0.3333, 0.6667, 0.4638], ["Ga", 0.3333, 0.1667, 0.4638], ["Ga", 0.5, 0.5, 0.4638], ["Ga", 0.6667, 0.8333, 0.4638], ["Ga", 0.5, 0.0, 0.4638], ["Ga", 0.6667, 0.3333, 0.4638], ["Ga", 0.8333, 0.6667, 0.4638], ["Ga", 0.8333, 0.1667, 0.4638], ["N", 0.1667, 0.6667, 0.4508], ["N", 0.3333, 1.0, 0.4508], ["N", 0.1667, 0.1667, 0.4508], ["N", 0.3333, 0.5, 0.4508], ["N", 0.5, 0.8333, 0.4508], ["N", 0.5, 0.3333, 0.4508], ["N", 0.6667, 0.6667, 0.4508], ["N", 0.8333, 1.0, 0.4508], ["N", 0.6667, 0.1667, 0.4508], ["N", 0.8333, 0.5, 0.4508], ["N", 0.0, 0.8333, 0.4508], ["N", 1.0, 0.3333, 0.4508], ["Ga", 0.1667, 0.6667, 0.4111], ["Ga", 0.3333, 1.0, 0.4111], ["Ga", 0.1667, 0.1667, 0.4111], ["Ga", 0.3333, 0.5, 0.4111], ["Ga", 0.5, 0.8333, 0.4111], ["Ga", 0.5, 0.3333, 0.4111], ["Ga", 0.6667, 0.6667, 0.4111], ["Ga", 0.8333, 1.0, 0.4111], ["Ga", 0.6667, 0.1667, 0.4111], ["Ga", 0.8333, 0.5, 0.4111], ["Ga", 0.0, 0.8333, 0.4111], ["Ga", 1.0, 0.3333, 0.4111], ["N", 0.0, 0.5, 0.3981], ["N", 0.1667, 0.8333, 0.3981], ["N", 0.0, 0.0, 0.3981], ["N", 0.1667, 0.3333, 0.3981], ["N", 0.3333, 0.6667, 0.3981], ["N", 0.3333, 0.1667, 0.3981], ["N", 0.5, 0.5, 0.3981], ["N", 0.6667, 0.8333, 0.3981], ["N", 0.5, 0.0, 0.3981], ["N", 0.6667, 0.3333, 0.3981], ["N", 0.8333, 0.6667, 0.3981], ["N", 0.8333, 0.1667, 0.3981], ["Ga", 0.0, 0.5, 0.3584], ["Ga", 0.1667, 0.8333, 0.3584], ["Ga", 0.0, 0.0, 0.3584], ["Ga", 0.1667, 0.3333, 0.3584], ["Ga", 0.3333, 0.6667, 0.3584], ["Ga", 0.3333, 0.1667, 0.3584], ["Ga", 0.5, 0.5, 0.3584], ["Ga", 0.6667, 0.8333, 0.3584], ["Ga", 0.5, 0.0, 0.3584], ["Ga", 0.6667, 0.3333, 0.3584], ["Ga", 0.8333, 0.6667, 0.3584], ["Ga", 0.8333, 0.1667, 0.3584], ["N", 0.1667, 0.6667, 0.3454], ["N", 0.3333, 1.0, 0.3454], ["N", 0.1667, 0.1667, 0.3454], ["N", 0.3333, 0.5, 0.3454], ["N", 0.5, 0.8333, 0.3454], ["N", 0.5, 0.3333, 0.3454], ["N", 0.6667, 0.6667, 0.3454], ["N", 0.8333, 1.0, 0.3454], ["N", 0.6667, 0.1667, 0.3454], ["N", 0.8333, 0.5, 0.3454], ["N", 0.0, 0.8333, 0.3454], ["N", 1.0, 0.3333, 0.3454], ["H", 0.3333, 1.0, 0.3247], ["H", 0.1667, 0.1667, 0.3247], ["H", 0.3333, 0.5, 0.3247], ["H", 0.5, 0.8333, 0.3247], ["H", 0.6667, 0.6667, 0.3247], ["H", 0.6667, 0.1667, 0.3247], ["H", 0.8333, 0.5, 0.3247], ["H", 0.0, 0.8333, 0.3247], ["H", 1.0, 0.3333, 0.3247], ["Ga", 0.9898, 0.4917, 0.9985], ["Ga", 0.167, 0.8278, 0.0006], ["Ga", 0.0002, 0.9965, 0.999], ["Ga", 0.1628, 0.3298, 0.9996], ["Ga", 0.3303, 0.6669, 0.9982], ["Ga", 0.3332, 0.1644, 0.0012], ["Ga", 0.4972, 0.5008, 0.0009], ["Ga", 0.6632, 0.8344, 0.0002], ["Ga", 0.5012, 0.0015, 0.0026], ["Ga", 0.6646, 0.337, 0.0004], ["Ga", 0.8268, 0.666, 0.9981], ["Ga", 0.8342, 0.1637, 0.0005], ["N", 0.1603, 0.6571, 0.0122], ["N", 0.3323, 0.9983, 0.0142], ["N", 0.1642, 0.1641, 0.0126], ["N", 0.3278, 0.4991, 0.012], ["N", 0.4958, 0.8307, 0.0137], ["N", 0.4973, 0.3334, 0.0137], ["N", 0.6634, 0.668, 0.0133], ["N", 0.8346, 0.9964, 0.0132], ["N", 0.6703, 0.1711, 0.0129], ["N", 0.8316, 0.5032, 0.0127], ["N", 0.9984, 0.8301, 0.0116], ["N", 0.9988, 0.331, 0.0129], ["Ga", 0.1659, 0.6646, 0.052], ["Ga", 0.333, 0.9998, 0.0531], ["Ga", 0.1659, 0.1663, 0.0524], ["Ga", 0.3323, 0.5003, 0.0521], ["Ga", 0.4993, 0.8321, 0.0528], ["Ga", 0.4999, 0.3335, 0.0529], ["Ga", 0.6668, 0.6672, 0.0525], ["Ga", 0.8337, 0.9992, 0.0526], ["Ga", 0.6678, 0.168, 0.0527], ["Ga", 0.8337, 0.5012, 0.0522], ["Ga", 0.9993, 0.8327, 0.0519], ["Ga", 0.0002, 0.3335, 0.0524], ["N", 0.0, 0.5, 0.0657], ["N", 0.1667, 0.8333, 0.0657], ["N", 0.0, 0.0, 0.0657], ["N", 0.1667, 0.3333, 0.0657], ["N", 0.3333, 0.6667, 0.0657], ["N", 0.3333, 0.1667, 0.0657], ["N", 0.5, 0.5, 0.0657], ["N", 0.6667, 0.8333, 0.0657], ["N", 0.5, 0.0, 0.0657], ["N", 0.6667, 0.3333, 0.0657], ["N", 0.8333, 0.6667, 0.0657], ["N", 0.8333, 0.1667, 0.0657], ["Ga", 0.0, 0.5, 0.1054], ["Ga", 0.1667, 0.8333, 0.1054], ["Ga", 0.0, 0.0, 0.1054], ["Ga", 0.1667, 0.3333, 0.1054], ["Ga", 0.3333, 0.6667, 0.1054], ["Ga", 0.3333, 0.1667, 0.1054], ["Ga", 0.5, 0.5, 0.1054], ["Ga", 0.6667, 0.8333, 0.1054], ["Ga", 0.5, 0.0, 0.1054], ["Ga", 0.6667, 0.3333, 0.1054], ["Ga", 0.8333, 0.6667, 0.1054], ["Ga", 0.8333, 0.1667, 0.1054], ["N", 0.1667, 0.6667, 0.1184], ["N", 0.3333, 1.0, 0.1184], ["N", 0.1667, 0.1667, 0.1184], ["N", 0.3333, 0.5, 0.1184], ["N", 0.5, 0.8333, 0.1184], ["N", 0.5, 0.3333, 0.1184], ["N", 0.6667, 0.6667, 0.1184], ["N", 0.8333, 1.0, 0.1184], ["N", 0.6667, 0.1667, 0.1184], ["N", 0.8333, 0.5, 0.1184], ["N", 0.0, 0.8333, 0.1184], ["N", 1.0, 0.3333, 0.1184], ["Ga", 0.1667, 0.6667, 0.158], ["Ga", 0.3333, 1.0, 0.158], ["Ga", 0.1667, 0.1667, 0.158], ["Ga", 0.3333, 0.5, 0.158], ["Ga", 0.5, 0.8333, 0.158], ["Ga", 0.5, 0.3333, 0.158], ["Ga", 0.6667, 0.6667, 0.158], ["Ga", 0.8333, 1.0, 0.158], ["Ga", 0.6667, 0.1667, 0.158], ["Ga", 0.8333, 0.5, 0.158], ["Ga", 0.0, 0.8333, 0.158], ["Ga", 1.0, 0.3333, 0.158], ["N", 0.0, 0.5, 0.171], ["N", 0.1667, 0.8333, 0.171], ["N", 0.0, 0.0, 0.171], ["N", 0.1667, 0.3333, 0.171], ["N", 0.3333, 0.6667, 0.171], ["N", 0.3333, 0.1667, 0.171], ["N", 0.5, 0.5, 0.171], ["N", 0.6667, 0.8333, 0.171], ["N", 0.5, 0.0, 0.171], ["N", 0.6667, 0.3333, 0.171], ["N", 0.8333, 0.6667, 0.171], ["N", 0.8333, 0.1667, 0.171], ["Ga", 0.0, 0.5, 0.2107], ["Ga", 0.1667, 0.8333, 0.2107], ["Ga", 0.0, 0.0, 0.2107], ["Ga", 0.1667, 0.3333, 0.2107], ["Ga", 0.3333, 0.6667, 0.2107], ["Ga", 0.3333, 0.1667, 0.2107], ["Ga", 0.5, 0.5, 0.2107], ["Ga", 0.6667, 0.8333, 0.2107], ["Ga", 0.5, 0.0, 0.2107], ["Ga", 0.6667, 0.3333, 0.2107], ["Ga", 0.8333, 0.6667, 0.2107], ["Ga", 0.8333, 0.1667, 0.2107], ["N", 0.1667, 0.6667, 0.2237], ["N", 0.3333, 1.0, 0.2237], ["N", 0.1667, 0.1667, 0.2237], ["N", 0.3333, 0.5, 0.2237], ["N", 0.5, 0.8333, 0.2237], ["N", 0.5, 0.3333, 0.2237], ["N", 0.6667, 0.6667, 0.2237], ["N", 0.8333, 1.0, 0.2237], ["N", 0.6667, 0.1667, 0.2237], ["N", 0.8333, 0.5, 0.2237], ["N", 0.0, 0.8333, 0.2237], ["N", 1.0, 0.3333, 0.2237], ["H", 0.3333, 1.0, 0.2444], ["H", 0.1667, 0.1667, 0.2444], ["H", 0.3333, 0.5, 0.2444], ["H", 0.5, 0.8333, 0.2444], ["H", 0.6667, 0.6667, 0.2444], ["H", 0.6667, 0.1667, 0.2444], ["H", 0.8333, 0.5, 0.2444], ["H", 0.0, 0.8333, 0.2444], ["H", 1.0, 0.3333, 0.2444], ["Zn", 0.0631, 0.3969, 0.9379], ["Al", 0.7957, 0.3691, 0.9392], ["O", 0.7989, 0.134, 0.6049], ["O", 0.0636, 0.9419, 0.6537], ["O", 0.7883, 0.6625, 0.9615], ["O", 0.104, 0.0805, 0.7953], ["O", 0.5202, 0.015, 0.6936], ["Al", 0.2055, 0.2462, 0.8106], ["Zn", 0.5272, 0.6915, 0.6241], ["Zn", 0.5431, 0.9177, 0.7239], ["O", 0.957, 0.77, 0.8306], ["O", 0.2187, 0.043, 0.8464], ["Zn", 0.7295, 0.0813, 0.6783], ["O", 0.8571, 0.2075, 0.8723], ["O", 0.203, 0.3607, 0.6058], ["Al", 0.5192, 0.3458, 0.8311], ["Al", 0.6707, 0.0172, 0.9426], ["O", 0.7184, 0.3513, 0.7006], ["O", 0.4886, 0.3528, 0.9237], ["Zn", 0.3716, 0.8531, 0.7897], ["Zn", 0.3557, 0.6442, 0.6759], ["Al", 0.6647, 0.166, 0.6185], ["O", 0.756, 0.4869, 0.9202], ["O", 0.6166, 0.5516, 0.6962], ["O", 0.3799, 0.2892, 0.8072], ["Al", 0.911, 0.2093, 0.7303], ["Al", 0.6359, 0.5077, 0.9431], ["O", 0.9804, 0.1326, 0.7502], ["O", 0.3483, 0.6527, 0.6067], ["O", 0.8905, 0.4465, 0.7993], ["O", 0.8695, 0.3202, 0.7495], ["Al", 0.3075, 0.5495, 0.781], ["Al", 0.1938, 0.5041, 0.6196], ["Al", 0.9022, 0.1004, 0.8923], ["O", 0.3082, 0.9709, 0.8032], ["O", 0.9412, 0.6385, 0.6639], ["O", 0.3277, 0.7566, 0.7035], ["O", 0.3772, 0.0503, 0.6541], ["Zn", 0.2417, 0.108, 0.6466], ["O", 0.6932, 0.1823, 0.6524], ["Al", 0.6644, 0.7269, 0.6889], ["O", 0.8525, 0.8367, 0.6918], ["Zn", 0.9068, 0.4361, 0.7146], ["O", 0.498, 0.0129, 0.6072], ["O", 0.9689, 0.9893, 0.6053], ["Al", 0.3628, 0.8627, 0.9476], ["Zn", 0.1751, 0.728, 0.8646], ["O", 0.3306, 0.9747, 0.9247], ["O", 0.6767, 0.3184, 0.6044], ["O", 0.1899, 0.3953, 0.7998], ["O", 0.3531, 0.4745, 0.6961], ["O", 0.7563, 0.7216, 0.8648], ["O", 0.8538, 0.0283, 0.6548], ["Zn", 0.7346, 0.7072, 0.8266], ["Al", 0.3698, 0.0318, 0.8386], ["O", 0.2173, 0.9396, 0.7004], ["O", 0.9452, 0.8723, 0.7497], ["Zn", 0.1856, 0.6645, 0.7286], ["Zn", 0.5594, 0.2041, 0.675], ["O", 0.0019, 0.6415, 0.722], ["O", 0.8269, 0.436, 0.8624], ["O", 0.0124, 0.9972, 0.959], ["Al", 0.9689, 0.9955, 0.6742], ["Zn", 0.087, 0.619, 0.6489], ["O", 0.6996, 0.7439, 0.792], ["O", 0.334, 0.1621, 0.9637], ["O", 0.5069, 0.8807, 0.9222], ["O", 0.5519, 0.717, 0.6624], ["Zn", 0.6112, 0.5442, 0.78], ["O", 0.1464, 0.3036, 0.9608], ["O", 0.965, 0.4456, 0.9106], ["Zn", 0.5907, 0.334, 0.7291], ["O", 0.9771, 0.0037, 0.8737], ["O", 0.8325, 0.6563, 0.6075], ["Zn", 0.8819, 0.6805, 0.7461], ["Al", 0.4563, 0.4022, 0.6796], ["Al", 0.2475, 0.1087, 0.7109], ["O", 0.3825, 0.6949, 0.8025], ["Zn", 0.7348, 0.3498, 0.775], ["O", 0.8105, 0.9921, 0.9208], ["O", 0.2836, 0.7928, 0.6525], ["O", 0.6934, 0.1876, 0.9302], ["O", 0.9457, 0.4381, 0.9623], ["Al", 0.3469, 0.346, 0.6192], ["Zn", 0.6191, 0.5686, 0.8858], ["O", 0.6585, 0.3609, 0.9633], ["O", 0.3421, 0.6933, 0.9601], ["O", 0.3517, 0.888, 0.8581], ["O", 0.1841, 0.8636, 0.6071], ["Zn", 0.4696, 0.5709, 0.727], ["O", 0.3262, 0.1893, 0.6069], ["Al", 0.3432, 0.9079, 0.6829], ["Zn", 0.1656, 0.4347, 0.8373], ["O", 0.4181, 0.2523, 0.7014], ["O", 0.775, 0.056, 0.7146], ["O", 0.2334, 0.1065, 0.7467], ["Zn", 0.7581, 0.5081, 0.6774], ["O", 0.5067, 0.8921, 0.7618], ["O", 0.1897, 0.5651, 0.7592], ["O", 0.0312, 0.2249, 0.9145], ["Al", 0.0642, 0.0461, 0.7603], ["Zn", 0.9171, 0.5978, 0.9019], ["Al", 0.4373, 0.2672, 0.8925], ["O", 0.5054, 0.3957, 0.8654], ["Zn", 0.8552, 0.5356, 0.8283], ["O", 0.5106, 0.1604, 0.886], ["Zn", 0.3304, 0.3236, 0.9471], ["O", 0.1114, 0.128, 0.6935], ["O", 0.5022, 0.4979, 0.6072], ["O", 0.0505, 0.5179, 0.6086], ["O", 0.6578, 0.8548, 0.9628], ["O", 0.1849, 0.5058, 0.6551], ["O", 0.7196, 0.5115, 0.7534], ["O", 0.2585, 0.1865, 0.8955], ["O", 0.8419, 0.1324, 0.9639], ["O", 0.1105, 0.5258, 0.861], ["O", 0.004, 0.3325, 0.7042], ["Al", 0.9399, 0.8251, 0.8649], ["Zn", 0.1097, 0.9284, 0.814], ["Zn", 0.5004, 0.6956, 0.9413], ["Zn", 0.1864, 0.9862, 0.9461], ["O", 0.6227, 0.6446, 0.9206], ["Zn", 0.9893, 0.823, 0.6227], ["Zn", 0.8164, 0.9149, 0.7304], ["O", 0.199, 0.8337, 0.9644], ["Zn", 0.6751, 0.2404, 0.8648], ["O", 0.4409, 0.5358, 0.7643], ["Zn", 0.5734, 0.7924, 0.7808], ["Zn", 0.5045, 0.1698, 0.9423], ["Al", 0.338, 0.9268, 0.6274], ["Zn", 0.4393, 0.9641, 0.8945], ["Al", 0.8287, 0.0012, 0.6196], ["Zn", 0.0161, 0.4375, 0.7753], ["O", 0.5833, 0.3967, 0.6552], ["Zn", 0.1579, 0.3411, 0.6851], ["Zn", 0.3739, 0.1502, 0.7775], ["O", 0.4883, 0.5019, 0.9637], ["O", 0.6609, 0.4967, 0.8169], ["O", 0.5138, 0.0043, 0.9654], ["Zn", 0.788, 0.8156, 0.9411], ["O", 0.1609, 0.2584, 0.8446], ["O", 0.3124, 0.3145, 0.6539], ["O", 0.5519, 0.2317, 0.762], ["Al", 0.1588, 0.1317, 0.8672], ["Zn", 0.68, 0.4819, 0.6221], ["O", 0.6798, 0.8481, 0.6065], ["Al", 0.9766, 0.127, 0.9451], ["O", 0.0341, 0.7592, 0.8831], ["Zn", 0.0287, 0.7846, 0.6912], ["Al", 0.9487, 0.3931, 0.8766], ["O", 0.6116, 0.772, 0.7198], ["O", 0.5319, 0.1908, 0.8334]]}, "definitions": "The barrier for holes is the channel's valence edge less the insulator's, and that for electrons is the insulator's conduction edge less the channel's. By our own rule, the glass's valence edge passes over one filled level for every 20 anions, which in oxides usually puts it 0.2 to 0.7 eV under the highest, and with nitrogen can put it further. Its conduction edge passes over up to as many empty levels that are spread over fewer than ten atoms.", "run_times": ["r²SCAN and HSE06 on the channel's crystal (4 atoms): 11 s on 16 vCPUs (Intel Xeon).", "melt, quench and vibrations of the glass with PET-MAD, 6 runs (132 atoms): 1,769 to 4,527 s each on 4 vCPUs (AMD EPYC, Intel Xeon).", "r²SCAN relaxation of the glass in the DFT code, 6 runs (132 atoms): 262 to 813 s each on 16 vCPUs (Intel Xeon).", "levels of the glass in the DFT code, once with HSE06 and twice with dielectric-dependent PBE0, 6 runs (132 atoms): 365 to 1,210 s each on 16 vCPUs (AMD EPYC, Intel Xeon).", "melt and quench of the insulator on the channel with PET-MAD, 10 runs (320 atoms): 1,174 to 2,878 s each on 16 vCPUs (AMD EPYC, Intel Xeon).", "r²SCAN relaxation of the stack in the DFT code, 10 runs (410 atoms): 334 to 1,357 s each on 16 vCPUs (Intel Xeon)."]}